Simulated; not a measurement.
{"formula": "C10H8N2O2", "space_group": "Pc", "property": "relaxed structure and formation energy", "method": {"name": "r²SCAN+rVV10", "program": "dft", "known_error": "On molecular and organic crystals with hydrogen in our tests, none with a Hubbard U, it put 14 formation energies 0.1 eV per atom below their measured enthalpies, and made volumes 5% too small, on average. Its competing phases and elements may have used any of our builds. Put on one zero, their energies agreed within 0.13 meV per atom in nine of ten, but about one magnetic run in fifty ended in another state."}, "notes": ["The hull is built from a list of measured and predicted phases of these elements, in the same method. Most of those were relaxed by a learned potential and then loosely by DFT, which in a few left the potential's cell as it was.", "The formation energy leaves out zero-point energy, which matters with so much hydrogen.", "The cohesive energy is relative to free atoms, and not to free molecules.", "An organic compound can lie far above the hull and still keep, since its bonds change only over high barriers.", "The groups are judged by their atoms' distances, and leave out bonds to metals.", "A label such as C1 counts that element's sites, in the structure's order.", "The formation energy is relative to graphite, H₂ molecules, O₂ molecules and N₂ molecules.", "Our list of phases has no other structure of this formula, so none was compared.", "In a crystal of molecules, the gap in r²SCAN+rVV10 was typically 35 to 45% narrower than by G₀W₀ in our tests."], "values": {"formation_energy_eV_per_atom": -0.193, "energy_above_hull_meV_per_atom": 205, "cohesive_energy_eV_per_atom": 5.24, "band_gap_eV": 3.29, "gap_is_direct": true, "least_direct_gap_eV": 3.29, "density_g_per_cm3": 1.58, "volume_Å3_per_atom": 8.96, "magnetic_order": "none", "covalent_groups_of_non_metals_per_formula_unit": {"C10H8N2O2": 1}, "dimensions_of_bonding": 0, "is_polar": true, "nearest_neighbours_Å": {"H–O": 1.04, "C–H": 1.07, "C–O": 1.23, "C–N": 1.31, "C–C": 1.36}, "neighbours": {"C1, C8, C9 and C10": "1 H at 1.08 Å and 2 C at 1.38 to 1.40 Å (C–C–C 119 to 121°)", "C2": "3 C (2 at 1.39 and 1 at 1.48 Å)", "C3": "2 O at 1.23 and 1.32 Å (123° apart) and 1 C at 1.48 Å", "C4 and C6": "1 H at 1.07 to 1.08 Å, 1 C at 1.36 Å and 1 N at 1.38 Å (C–C–N 106 to 109°)", "C5": "1 H at 1.07 Å and 2 N at 1.31 and 1.36 Å (N–C–N 111°)", "C7": "2 C at 1.40 Å and 1 N at 1.41 Å", "H1, H3, H4, H5, H6, H7 and H8": "1 C at 1.07 to 1.08 Å", "H2": "1 O at 1.04 Å, facing 1 N at 1.59 Å (O–H···N 175°)", "O1": "1 C at 1.23 Å", "O2": "1 H at 1.04 Å and 1 C at 1.32 Å", "N1": "2 C at 1.31 and 1.38 Å (106° apart)", "N2": "3 C (1 at 1.36, 1 at 1.38 and 1 at 1.41 Å)"}, "lowest_mixture_of_other_formulas": [{"formula": "C", "share_of_atoms": 0.432}, {"formula": "NH3·H2O", "space_group": "Pbca", "share_of_atoms": 0.318, "formation_energy_eV_per_atom": -0.675}, {"formula": "NH4CH2O2N", "space_group": "Ibam", "share_of_atoms": 0.25, "formation_energy_eV_per_atom": -0.731, "structure_is_from": "the Materials Project"}], "energy_above_that_mixture_meV_per_atom": 205}, "measured": ["Measured at an unlisted temperature: a = 4.144 Å, b = 6.656 Å, c = 15.706 Å and β = 101.02° (Zheng et al., Acta Crystallographica E, 2011; COD 2229011). The relaxed volume is 7.3% smaller. In the measured cell, the relaxed fractional coordinates put every atom but H within 0.11 Å of its measured place, and every H within 0.27 Å. A measured place of H is often rough, above all where it was found with X-rays, which hardly see H and put it too near the atom that it is bonded to.", "Measured: volume 9.66 Å³/atom (296 K, diffraction)."], "structure": {"cell": {"a": 3.896, "b": 6.602, "c": 15.661, "beta": 101.76}, "sites": [["C", "2a", 0, 0.0482, 0], ["C", "2a", 0.0077, 0.0429, 0.4201], ["C", "2a", 0.1304, 0.0681, 0.8497], ["C", "2a", 0.4437, 0.4021, 0.1919], ["C", "2a", 0.5456, 0.2777, 0.6857], ["C", "2a", 0.5745, 0.432, 0.1185], ["C", "2a", 0.7712, 0.2578, 0.5498], ["C", "2a", 0.7802, 0.3514, 0.4704], ["C", "2a", 0.8873, 0.0584, 0.5652], ["C", "2a", 0.9013, 0.2441, 0.4065], ["H", "2a", 0.0876, 0.2033, 0.0111], ["H", "2a", 0.2936, 0.3268, 0.8154], ["H", "2a", 0.3613, 0.2633, 0.2181], ["H", "2a", 0.5584, 0.1181, 0.6996], ["H", "2a", 0.631, 0.3284, 0.0702], ["H", "2a", 0.6858, 0.5047, 0.4571], ["H", "2a", 0.8963, 0.0111, 0.1282], ["H", "2a", 0.9105, 0.3156, 0.3447], ["O", "2a", 0.1455, 0.012, 0.28], ["O", "2a", 0.2179, 0.2588, 0.8684], ["N", "2a", 0.4261, 0.4147, 0.7331], ["N", "2a", 0.6412, 0.3627, 0.615]], "relaxed_in": "r²SCAN+rVV10", "before_relaxation": {"source": "a measured one from the Crystallography Open Database", "space_group": "Pc", "cell": {"a": 4.144, "b": 6.656, "c": 15.706, "beta": 101.02}, "sites": [["C", "2a", 0, 0.0435, 0], ["C", "2a", 0.0064, 0.047, 0.4207], ["C", "2a", 0.1314, 0.058, 0.8503], ["C", "2a", 0.4355, 0.4176, 0.1914], ["C", "2a", 0.5418, 0.2706, 0.6852], ["C", "2a", 0.562, 0.4441, 0.1195], ["C", "2a", 0.7652, 0.2532, 0.5498], ["C", "2a", 0.772, 0.3462, 0.4712], ["C", "2a", 0.882, 0.0591, 0.5644], ["C", "2a", 0.8964, 0.2437, 0.4081], ["H", "2a", 0.0758, 0.1745, 0.01], ["H", "2a", 0.2807, 0.2969, 0.8265], ["H", "2a", 0.3672, 0.2951, 0.2102], ["H", "2a", 0.5617, 0.1343, 0.6983], ["H", "2a", 0.5952, 0.3453, 0.0802], ["H", "2a", 0.6933, 0.4766, 0.4611], ["H", "2a", 0.8813, 0.0025, 0.1176], ["H", "2a", 0.9068, 0.3079, 0.3561], ["O", "2a", 0.1443, 0.0207, 0.2818], ["O", "2a", 0.2203, 0.2462, 0.8684], ["N", "2a", 0.4221, 0.4028, 0.7329], ["N", "2a", 0.6328, 0.3543, 0.6152]]}}, "notes_on_the_results": {"notes": ["DFT reaches this structure both by itself and after a learned potential has taken the relaxation's first steps. No distortion of lower symmetry was looked for, except any that an order of spins or orbitals brings, so the crystal may be unstable against one.", "Its volume ends 7% smaller than in the measured structure from which it began. The calculation leaves out thermal and zero-point expansion.", "The strongest bonds, judged by their lengths, form separate C₁₀H₈O₂N₂ groups, and the shortest contact between those is H–N at 1.59 Å. Between atoms other than H it is O–N at 2.63 Å.", "No moments survive from a start with parallel spins.", "The band gap is direct, at the zone-boundary point k = (0, 0.5, 0). Here k is in the reciprocal axes of the conventional cell."]}, "run_times": {"relaxation_and_ground_state": ["The learned potential PET-MAD, first guess at the structure, which DFT may not use (44 atoms): 34 s on 4 vCPUs (Intel Xeon).", "r²SCAN+rVV10 single point, 2 runs (44 atoms, 24 k-points, spin-polarised): 10 to 26 s each on 16 vCPUs.", "r²SCAN+rVV10 relaxation, 5 runs (44 atoms): from 12 s (96 k-points, 2 steps) to 22 s (16 k-points, 9 steps) on 16 vCPUs, summing to 84 s.", "r²SCAN+rVV10 single point with band energies, 3 runs (44 atoms, 24 k-points): from 10 s (bands at 27 k-points) to 15 s (bands at 9 k-points) on 16 vCPUs, summing to 37 s.", "Together these used 44 vCPU-minutes."]}}